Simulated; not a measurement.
{"formula": "CaSi7N10", "space_group": "Pc", "property": "electronic permittivity and Born charges", "method": {"name": "HSE06 perturbation theory, with the ions held, on the structure from r²SCAN", "program": "dft", "known_error": "In our tests of HSE06 on 19 crystals without moments, the electronic permittivity was typically 2% from the measured one, and at worst 35% too low."}, "notes": ["The indices and the reflectance, at normal incidence, hold well below the gap and above the vibrations, and the polarisability is by Clausius and Mossotti's relation. A single permittivity is a mean over directions, and the single index and the reflectance follow from the mean electronic permittivity. The principal indices are listed lowest first, and the birefringence is their spread.", "Tensors have x along a and y in the plane of a and b, and a Born tensor is that of the atom at its site's listed position, with a row for each direction of the field. An element's sites are numbered in the structure's order.", "The structure's stability wasn't tested in HSE06.", "The remaining notes are on the crystal's structure and ground state.", "The gap in r²SCAN is typically 20 to 30% too narrow, by our tests."], "structure": {"cell": {"a": 6.811, "b": 6.754, "c": 9.602, "beta": 105.55}, "sites": [["Ca", "2a", -0.0026, 0.0087, -0.0032], ["Si", "2a", 0.0594, 0.3735, 0.3113], ["Si", "2a", 0.246, 0.369, 0.63], ["Si", "2a", 0.3701, 0.0238, 0.2949], ["Si", "2a", 0.4254, 0.371, 0.9337], ["Si", "2a", 0.5564, 0.0251, 0.6047], ["Si", "2a", 0.6133, 0.3791, 0.238], ["Si", "2a", 0.7995, 0.3963, 0.5471], ["N", "2a", 0.0244, 0.3765, 0.4896], ["N", "2a", 0.1563, 0.1502, 0.288], ["N", "2a", 0.2079, 0.4214, 0.7975], ["N", "2a", 0.3408, 0.1339, 0.6449], ["N", "2a", 0.413, 0.4613, 0.098], ["N", "2a", 0.4565, 0.1182, 0.95], ["N", "2a", 0.5868, 0.1298, 0.2555], ["N", "2a", 0.6231, 0.4979, 0.397], ["N", "2a", 0.7522, 0.1641, 0.5928], ["N", "2a", 0.8312, 0.4229, 0.1831]], "relaxed_in": "r²SCAN", "starting_structure": "a calculated one from the Materials Project"}, "values": {"electronic_permittivity": 3.77, "refractive_index": 1.94, "principal_refractive_indices": [1.935, 1.938, 1.953], "birefringence": 0.018, "reflectance_below_the_gap": 0.103, "electronic_polarisability_Å3_per_formula_unit": 24.4, "electronic_permittivity_tensor": [[3.8, 0, -0.03], [0, 3.74, 0], [-0.03, 0, 3.77]], "born_charges_e": [{"site": "Ca", "mean": 2.47, "tensor": [[2.79, 0.07, -0.05], [0.05, 2.22, 0.16], [0.06, 0.15, 2.39]]}, {"site": "Si1", "mean": 3.35, "tensor": [[3.55, -0.23, 0.03], [-0.2, 3.32, -0.28], [0.03, -0.2, 3.17]]}, {"site": "Si2", "mean": 3.24, "tensor": [[3.12, 0.2, 0.2], [0.14, 3.28, 0.23], [0.16, -0.06, 3.31]]}, {"site": "Si3", "mean": 3.08, "tensor": [[3.08, -0.35, -0.26], [-0.38, 3.1, -0.08], [-0.47, -0.14, 3.06]]}, {"site": "Si4", "mean": 3.27, "tensor": [[2.65, 0.23, 0.04], [0.23, 3.7, -0.08], [0.1, -0.05, 3.46]]}, {"site": "Si5", "mean": 3.15, "tensor": [[3.22, 0.54, -0.42], [0.52, 3.18, -0.05], [-0.52, 0.04, 3.07]]}, {"site": "Si6", "mean": 3.19, "tensor": [[3.16, 0.27, -0.2], [0.15, 3.11, -0.16], [-0.01, 0.19, 3.31]]}, {"site": "Si7", "mean": 3.35, "tensor": [[3.51, 0.07, 0], [-0.12, 3.36, 0.15], [0.03, 0.21, 3.19]]}, {"site": "N1", "mean": -2.56, "tensor": [[-3.08, 0.09, 0.14], [0.07, -1.71, -0.06], [0.1, -0.01, -2.9]]}, {"site": "N2", "mean": -2.51, "tensor": [[-2.74, 0.87, 0.15], [0.97, -2.82, -0.15], [0.25, -0.12, -1.99]]}, {"site": "N3", "mean": -2.48, "tensor": [[-2.37, 0.62, -0.08], [0.64, -2.35, -0.21], [-0.14, -0.12, -2.71]]}, {"site": "N4", "mean": -2.53, "tensor": [[-2.41, 0.4, 0.15], [0.53, -2.94, 0.36], [0.22, 0.36, -2.25]]}, {"site": "N5", "mean": -2.5, "tensor": [[-2.42, 0.61, 0.05], [0.71, -2.26, -0.01], [0.06, -0.2, -2.83]]}, {"site": "N6", "mean": -2.56, "tensor": [[-1.51, 0.06, -0.08], [0.14, -3.23, 0.08], [-0.15, 0.03, -2.95]]}, {"site": "N7", "mean": -2.42, "tensor": [[-2.22, -0.34, 0.3], [-0.45, -2.86, -0.29], [0.33, -0.31, -2.17]]}, {"site": "N8", "mean": -2.49, "tensor": [[-2.41, 0.65, 0.01], [0.75, -2.12, -0.13], [-0.06, -0.22, -2.96]]}, {"site": "N9", "mean": -2.49, "tensor": [[-2.88, -0.72, 0.32], [-0.76, -2.9, 0.24], [0.25, 0.18, -1.7]]}, {"site": "N10", "mean": -2.55, "tensor": [[-3.04, -0.07, -0.29], [-0.12, -2.09, 0.76], [-0.23, 0.71, -2.51]]}]}, "ground_state": {"method": "r²SCAN", "program": "dft", "energy_above_hull_meV_per_atom": 54, "magnetic_order": "none"}, "run_times": {"this_property": ["HSE06 single point (36 atoms, 8 k-points): 28 s on 16 vCPUs (Intel Xeon).", "HSE06 DFPT permittivity and Born charges with their ground state (36 atoms, 8 k-points, further k-points of its own for the field's response): 2.7 min on 16 vCPUs (Intel Xeon).", "Together these used 51 vCPU-minutes."]}}